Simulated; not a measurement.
{"formula": "KNH2SO3", "space_group": "Pbcm", "property": "surface energy and band edges", "of": {"face": "(0 1 1)", "termination": "H, with N at 0.95 Å, H (out of HO) at 1.18 Å, O (out of HO) at 1.57 Å, O at 1.92 Å, S at 2.01 Å, O at 2.31 Å and 2 K at 2.81 Å beneath it as cut"}, "method": {"name": "r²SCAN on a slab, with HSE06 for the band edges that are marked so", "program": "dft", "known_error": "In our tests on ten faces, ionisation energies were on average 0.4 eV off in HSE06 and 0.8 in r²SCAN, and up to 1.1 and 1.7 too low (MgO), and seven faces' affinities 0.3 and 0.4 eV off on average, and up to 0.9 and 1.2; the surface energy is untested."}, "notes": ["The band edges are the crystal's own, and leave out the face's states in the gap.", "The cut isn't flat, but goes round some atoms.", "The cut breaks 8.7 K–O (2.73 to 2.92 Å) and 2.9 K–N (3.03 Å) bonds per nm², besides 5.8 H···O (2.10 Å) hydrogen bonds, for the two new faces together.", "The slab is bare and stoichiometric. A learned potential (PET-OMat) chose its cut and starting positions, from which r²SCAN relaxed it, with its middle held. A reconstruction may have been missed.", "The remaining notes are on the crystal's structure and ground state.", "The gap in r²SCAN is typically 20 to 30% too narrow, by our tests."], "caution": "Some of these results are doubtful; see the notes after them.", "values": {"surface_energy_J_per_m2": 0.22, "ionisation_energy_eV": 6.34, "electron_affinity_eV": 0.33, "ionisation_energy_hse06_eV": 7.15, "electron_affinity_hse06_eV": 0.01, "filled_surface_states_above_valence_top_eV": 0.12, "tensile_surface_stress_averaged_over_directions_N_per_m": 0.1, "outer_atoms_move_out_from_slab_middle_A": {"H": -0.05}}, "structure": {"cell": {"a": 5.915, "b": 8.299, "c": 8.194}, "sites": [["K", "4c", 0.1528, 0.25, 0], ["N", "4d", 0.2122, 0.6801, 0.25], ["H", "8e", 0.2638, 0.6185, 0.1489], ["S", "4d", 0.328, 0.8622, 0.25], ["O", "4d", 0.4252, 0.3472, 0.25], ["O", "8e", 0.2421, 0.5636, 0.6005]], "relaxed_in": "r²SCAN", "starting_structure": "a calculated one from the Materials Project", "slab": {"atoms": 96, "thickness_A": 17.5, "surface_cell": {"a": 5.91, "b": 11.66, "gamma": 90.0}}}, "ground_state": {"method": "r²SCAN", "program": "dft", "energy_above_hull_meV_per_atom": 69, "magnetic_order": "none"}, "notes_on_the_results": {"notes": ["The gap is wider than any in our tests, so the band edges may be off by more than in those."]}, "run_times": {"this_property": ["The learned potential PET-OMat, first guess at the structure, which DFT may not use (32 atoms): 11 s on 4 vCPUs (Intel Xeon).", "The learned potential PET-OMat, screening and relaxations of candidate slabs, 3 runs (at most 128 atoms): from 2.8 min (1 face) to 15 min (12 faces) on 16 vCPUs, summing to 22 min.", "r²SCAN relaxation in a fixed cell, 8 runs (cell with vacuum): from 21 s (64 atoms, 4 k-points, 6 steps) to 44 s (96 atoms, 6 k-points, 7 steps) on 16 vCPUs (AMD EPYC), summing to 4.1 min.", "r²SCAN single point, 10 runs (cell with vacuum): from 9 s (64 atoms, 6 k-points) to 33 s (96 atoms, 8 k-points) on 16 vCPUs (AMD EPYC), summing to 3.2 min.", "r²SCAN single point, 5 runs: from 18 s (32 atoms, 45 k-points) to 50 s (64 atoms, 4 k-points, cell with vacuum) on 4 vCPUs (Intel Xeon), summing to 2.8 min.", "r²SCAN single point with band energies, 4 runs (96 atoms, cell with vacuum): from 36 s (9 k-points, bands at 16 k-points) to 66 s (8 k-points, bands at 22 k-points) on 16 vCPUs (AMD EPYC), summing to 3.5 min.", "r²SCAN single point with band energies (32 atoms, 16 k-points, bands at 1 k-point): 28 s on 4 vCPUs (Intel Xeon).", "HSE06 single point (32 atoms, 16 k-points): 18 s on 16 vCPUs (AMD EPYC).", "HSE06 single point, 4 runs (64 atoms, cell with vacuum): from 36 s (4 k-points) to 81 s (6 k-points) on 16 vCPUs (AMD EPYC), summing to 4.2 min.", "Together these used 10 vCPU-hours.", "These runs were for 4 cuts of its faces together."]}}